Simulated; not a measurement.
{"formula": "EuCuP", "space_group": "P6_3/mmc", "property": "magnetic moments under pressure", "method": {"name": "r²SCAN, from cells of slightly less and more volume with the shape and atoms relaxed, at 0 K", "program": "dft", "known_error": "In our tests of r²SCAN on three strongly magnetic metals, the net moment's fall with pressure was within 12% of the measured one in two of them, but three times too small in YFe₂, and in 29 crystals whose d ln m/d ln V was 1 or more, another meta-GGA found no magnetic order in half, and typically differed by a factor of two in the rest."}, "notes": ["The remaining notes are on the crystal's structure and ground state.", "r²SCAN puts Eu's filled 4f levels too high, which narrows the gap of a compound of divalent Eu or closes it, and its volume can be 5% too small.", "r²SCAN can choose the wrong magnetic order in a metal."], "structure": {"cell": {"a": 4.032, "c": 8.267}, "sites": [["Eu", "2a", 0, 0, 0], ["Cu", "2c", "1/3", "2/3", 0.25], ["P", "2d", "1/3", "2/3", 0.75]], "relaxed_in": "r²SCAN", "starting_structure": "a calculated one from the Materials Project"}, "values": {"log_moment_slope_with_log_volume": 0.03, "hydrostatic_bulk_modulus_GPa": 78.1}, "ground_state": {"method": "r²SCAN", "program": "dft", "energy_above_hull_meV_per_atom": 0, "magnetic_order": "ferromagnetic"}, "notes_on_the_results": {"notes": ["With 2% less and more volume (steps of 0.02 in ln V), and the shape and atoms relaxed, in the same magnetic order, the pressure changes by +1.63 and −1.49 GPa, which is a bulk modulus of 78.1 GPa. Each 1% of volume changes a by 0.26% and c by 0.47%.", "The integral of the spin density's size, which is 2.42 μB per atom, changes by −0.06% when squeezed and by +0.05% when stretched, so d ln m/d ln V is 0.03. The net moment doesn't change."]}, "run_times": {"this_property": ["r²SCAN relaxation in a fixed cell, 5 runs (6 atoms, 864 k-points, spin-polarised, 1 step): 8 to 11 s each on 16 vCPUs (AMD EPYC), summing to 50 s."]}}